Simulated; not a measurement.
{"formula": "ZnSc2S4", "space_group": "Fd-3m", "property": "the gap in a hybrid made for molecules, with unscreened exchange at long range", "method": {"name": "a long-range corrected hybrid, starting from the crystal as relaxed in r²SCAN", "program": "dft", "settings": {"hybrid": "CAM-B3LYP"}, "run_in": "CAM-B3LYP", "as_run": ["The DFT code calculated the crystal as relaxed in r²SCAN, with no atom moved, in CAM-B3LYP, which has 19% exact exchange at short range and 65% at long range, with parameters fitted to molecules."], "in_general": "CAM-B3LYP (Yanai et al., 2004) and LC-ωPBE (Vydrov and Scuseria, 2006) lack a crystal's screening. Spin–orbit coupling and zero-point motion are left out. Allowing for those, in our tests CAM-B3LYP's gaps were 1 to 3 eV too wide in semiconductors and main-group oxides, and LC-ωPBE's 4 to 5, reaching 5 and 7 with partly filled d shells. CAM-B3LYP was within about 1 eV in alkali halides and alkaline-earth fluorides. The DFT code gives the levels and the moments. Our own scripts find the band edges, taking levels between the k-mesh's points from a like hybrid of shorter range."}, "notes": ["The DFT code calculated the crystal as relaxed in r²SCAN, with no atom moved, in CAM-B3LYP, which has 19% exact exchange at short range and 65% at long range, with parameters fitted to molecules."], "structure": {"origin_choice": 2, "cell": {"a": 10.491}, "sites": [["Zn", "8a", 0.125, 0.125, 0.125], ["Sc", "16d", 0.5, 0.5, 0.5], ["S", "32e", 0.2545, 0.2545, 0.2545]], "relaxed_in": "r²SCAN", "starting_structure": "a calculated one from the Materials Project"}, "values": {"band_gap_by_CAM-B3LYP_in_eV": 4.27}, "notes_on_the_results": {"notes": ["Band gap (CAM-B3LYP): 4.27 eV, direct, at Γ. r²SCAN's own gap is 0.93 eV, and direct."]}, "run_times": {"this_calculation": ["CAM-B3LYP single point (14 atoms, 4×4×4 k-mesh): 54 s on 16 vCPUs (Intel Xeon)."]}}